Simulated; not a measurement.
{"formula": "CaCuRhF6", "space_group": "P4_2nm", "property": "effective masses", "method": {"name": "r²SCAN without spin–orbit coupling or phonons, as the bare bands' conductivity masses, averaged over each edge's carriers at 300 K", "program": "The DFT code and BoltzTraP2 26.3.1"}, "notes": ["A carrier's mass is the harmonic mean over directions.", "The distance to the next band is the least at one k-point, among the states within 0.1 eV of the edge.", "A density-of-states mass gives the effective density of states at 300 K, and can lie under the conductivity mass where a band isn't parabolic.", "Values are capped at 50 mₑ. A heavier mass is only rough, and the interpolation's noise can make it far too light.", "The remaining notes are on the crystal's structure and ground state.", "r²SCAN puts Cu's and Ag's filled d levels too high, so such a compound's gap is typically 1 to 2 eV too narrow, and can close."], "caution": "Some of these results are doubtful; see the notes after them.", "values": {"electron_mass_mₑ": 3.7, "electron_masses_by_direction_mₑ": {"in the ab plane": 2.7, "along c": 13}, "electron_density_of_states_mass_mₑ": 3.5, "effective_density_of_conduction_states_at_300_K_per_cm3": 1.7e+20, "conduction_bottom_at": "A", "distance_to_the_next_conduction_band_eV": 0.0, "hole_mass_mₑ": 30, "hole_masses_by_direction_mₑ": {"in the ab plane": 23, "along c": "over 50"}, "hole_density_of_states_mass_mₑ": 20, "effective_density_of_valence_states_at_300_K_per_cm3": 2.2e+21, "valence_top_at": "A", "distance_to_the_next_valence_band_eV": 0.0}, "structure": {"cell": {"a": 4.928, "c": 9.941}, "sites": [["Ca", "2a", 0, 0, 0], ["Cu", "2a", 0, 0, 0.3288], ["Rh", "2a", 0, 0, 0.6678], ["F", "4c", 0.1813, 0.1813, 0.5086], ["F", "4c", 0.1981, 0.1981, 0.8174], ["F", "4c", 0.21, 0.21, 0.1728]], "relaxed_in": "r²SCAN", "starting_structure": "a calculated one from the Alexandria database"}, "ground_state": {"method": "r²SCAN", "program": "dft", "energy_above_hull_meV_per_atom": 128, "magnetic_order": "none"}, "notes_on_the_results": {"notes": ["Holes, whose edge lies at A: 23.4 mₑ in the ab plane and 74 along c, with a harmonic mean of 30.4. Their density-of-states mass, with all bands and valleys, is 19.8 mₑ. At the edge's own wavevector, the next band lies 0.08 eV lower. Among the states within 0.1 eV of the edge, that vertical distance falls to zero.", "The gap of these bands, 0.72 eV, is well under HSE06's with spin–orbit coupling, 1.70, but HSE06 can overstate the gaps of such compounds, so either may be the nearer."], "on_the_method": {"known_error": "We have no test on bands as narrow as its electrons' and holes', whose masses depend strongly on the functional, and whose real carriers often hop as small polarons."}}, "run_times": {"this_property": ["r²SCAN single point with band energies (18 atoms, 100 k-points, bands at 32 k-points): 33 s on 4 vCPUs (AMD EPYC).", "r²SCAN single point with band energies, 4 runs (18 atoms, 100 k-points): from 15 s (bands at 61 k-points) to 46 s (bands at 320 k-points) on 16 vCPUs, summing to 2.1 min.", "BoltzTraP2, band interpolation and Boltzmann transport (18 atoms, 8 bands, 213 irreducible k-points): 4 s on 4 vCPUs (AMD EPYC).", "Together these used 37 vCPU-minutes."]}}